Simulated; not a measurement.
{"formula": "Rb3Sc2USe6", "space_group": "C2/m", "property": "refractive index and optical absorption", "method": {"name": "r²SCAN+rVV10 by independent particles, moved to HSE06's gap, without excitons, local fields, phonons or spin–orbit coupling", "program": "dft"}, "notes": ["Coordinates of k are in the reciprocal axes of the conventional cell.", "The remaining notes are on the crystal's structure and ground state.", "A partly filled 5f shell has several states in r²SCAN, and a calculation can end in one that is up to 0.1 eV per atom above the lowest, with another gap and another ranking of the magnetic orders.", "The ground state's moments on uranium are the spins alone, without the orbital moments that spin–orbit coupling brings. The real moments on uranium, and their order, may be quite different, or they may vanish.", "r²SCAN puts the filled 5f levels of uranium too high and the empty ones too low, so the real gap may be much wider than r²SCAN's.", "r²SCAN+rVV10 can choose the wrong magnetic order, or give one to a crystal that really has none."], "caution": "Some of these results are doubtful; see the notes after them.", "values": {"refractive_index_at_589_nm": null, "onset_of_direct_absorption_at_1_per_μm_eV": null}, "structure": {"cell": {"a": 7.114, "b": 12.321, "c": 8.231, "beta": 106.79}, "sites": [["Rb", "2a", 0, 0, 0], ["Rb", "4g", 0, 0.3371, 0], ["Sc", "4h", 0, 0.1671, 0.5], ["U", "2d", 0, 0.5, 0.5], ["Se", "4i", 0.2127, 0, 0.6912], ["Se", "8j", 0.2399, 0.3245, 0.6928]], "relaxed_in": "r²SCAN+rVV10", "starting_structure": "a calculated one from the Alexandria database"}, "ground_state": {"method": "r²SCAN+rVV10", "program": "dft", "energy_above_hull_meV_per_atom": 12, "magnetic_order": "ferromagnetic", "kind_of_order_is_decided_in_this_method": false}, "notes_on_the_results": {"notes": ["The unshifted direct gap is under 0.15 eV. The dipoles grow as one over that gap, and a shift doesn't shrink them, so the absorption near the edge can be far too high. So none of the figures in these notes is given as a value.", "Optical spectrum by independent particles, in the DFT code with r²SCAN+rVV10, without excitons, local fields, phonons or spin–orbit coupling. Every transition is moved up by 0.81 eV, which makes the least direct gap 0.96 eV, as in HSE06. The band gap in HSE06 is 0.88 eV, and without phonons nothing is absorbed between the two.", "The transition across r²SCAN+rVV10's least direct gap, at the zone-boundary point k = (0, 1, 0), is weak: its Kane energy 2|p|²/m is 0.22 eV, as a mean over polarisations. The first one at that point whose mean Kane energy is 1 eV or more lies 2.51 eV higher.", "Averaged over polarisations, absorption reaches 1 per μm (10⁴ cm⁻¹) at 0.99 eV, which is 0.11 eV above the band gap of 0.88 eV, and 10 per μm at 1.19 eV. At 589 nm (2.10 eV) it is 8.0 per μm.", "Some polarisation reaches 1 per μm at 0.99 eV, and at 2.40 eV all of them do, a spread of 1.41 eV. The first polarisation lies along b and the last perpendicular to the ab plane, 90° apart.", "Up to 8 eV, the mean ε₂, smoothed by 0.1 eV, has peaks of 5.8 at 1.3 eV, 7.6 at 4.0 eV and 6.3 at 5.9 eV.", "With the ions held, the mean permittivity is 7.33 in the static limit, for a long-wave index of 2.71 and a birefringence of 0.668. At 589 nm the mean refractive index is 1.88 (1.62 along b, 1.68 along a and 2.35 perpendicular to the ab plane), with a birefringence of 0.727. That photon's energy lies above the direct gap, so the index there is the real part of a complex one, and can change fast with the wavelength. The mean index rises by 0.6002 from 656 to 486 nm, for an Abbe number of 1.5, which doesn't count, since the crystal absorbs at or near those wavelengths.", "Sunlight (AM1.5G) offers 52.1 mA/cm² above the band gap of 0.88 eV, of which a film 500 nm thick on a mirror, with no reflection at its front, absorbs 46.4 by direct transitions. With only the radiative loss of a perfect absorber with that gap, the film's efficiency would be 25.4%.", "The shift exceeds the gap that it corrects, so the strength of the absorption near the edge is uncertain. In a magnet one shift for all transitions is crude, and those within an ion's own shell, which colour many such crystals, are missing. With uranium, spin–orbit coupling could lower the edge by anything from almost nothing to about 1.2 eV, and no value from this spectrum is corrected for that. If p, d or f levels of uranium form a band edge, spin–orbit coupling mixes them, which can brighten a weak or forbidden transition, though not one that parity forbids, and can shrink the spread between polarisations. r²SCAN+rVV10 misplaces the f levels of uranium, so the transitions from or to them are unreliable.", "The remaining notes are on the crystal's structure and ground state.", "The magnetic order is undecided, since the lowest states are too close to rank with confidence.", "The gap depends on the order: in r²SCAN+rVV10 and on the same k-points, another state, with opposed spins and no net moment, has a gap of 0.28 eV."], "on_the_method": {"known_error": "Our tests don't cover a spectrum that fails its checks."}}, "run_times": {"this_property": ["HSE06 single point with band energies, 3 runs (12 atoms, 3×3×3 k-mesh, spin-polarised): from 8.2 min (bands at 8 k-points) to 12 min (bands at 7 k-points) on 16 vCPUs (Intel Xeon), summing to 30 min.", "PBEsol+U single point, 2 runs (12 atoms, 8 k-points, spin-polarised): 23 to 49 s each on 4 vCPUs (Intel Xeon).", "PBEsol+U search for the lowest filling of the orbitals (12 atoms, 8 k-points, spin-polarised, light settings): 3.1 min on 4 vCPUs (Intel Xeon).", "r²SCAN+rVV10 single point with independent-particle optics (12 atoms, 192 k-points, 84 empty bands, k·p interpolation between the k-points, spin-polarised): 24 min on 32 vCPUs (Intel Xeon).", "r²SCAN+rVV10 single point with independent-particle optics (12 atoms, 192 k-points, 1 k-point for the optics, 38 empty bands, spin-polarised): 7.2 min on 16 vCPUs (AMD EPYC).", "Together these used 23 vCPU-hours."]}}